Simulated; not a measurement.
{"material": "amorphous Hf₀.₈Al₀.₂O₁.₃₈N₀.₃₅ on monolayer WSe₂", "family": "amorphous insulators on monolayer channels", "design": {"channel": "WSe2", "host": "Hf", "guest": "Al", "share": 0.2, "nitrogen": 0.2}, "what": "one periodic stack of amorphous Hf₀.₈Al₀.₂O₁.₃₈N₀.₃₅ and monolayer WSe₂, with two interfaces", "formula": "Al9Hf37W12H8N17O66Se24", "method": "A stack is periodic, with one perfect trigonal prismatic sheet of 12 formula units between the two faces of a film of the insulator. The film was melted and quenched alone by the learned potential PET-MAD, with every mass set to 25 u, and four hydrogens on each face, which extra anions balance (two H₂O in an oxide). Restraints kept it within 21 Å, the anions apart, and each hydrogen on an anion near its face. That potential, with D3's dispersion, laid the sheet on the film and set the stack's height. Then r²SCAN+rVV10 relaxed its atoms for up to about eight steps at Γ, and r²SCAN at one other k-point lined up the sheet and the film's middle by the potentials at their atoms. The insulator's edges are medians over 6 cells of the glass alone, which PET-MAD quenched and r²SCAN relaxed. They are from PBE0 with 1/ε∞ of exact exchange, in one snapshot of PET-MAD's zero-point and 300 K vibrations. The sheet is cut from the 2H crystal, as r²SCAN+rVV10 relaxes that. Its edges are the free sheet's in HSE06, each moved as spin–orbit coupling moves r²SCAN's. The code is our DFT code, but for the crystal, the spin–orbit shifts and the glass's ε∞, which are VASP's.", "check_against_measurements": {"summary": "This method failed its check, against 20 barriers for holes by photoemission on MoS₂ and WS₂ of one or more layers. A change of insulator was 1.31 eV off (root mean square), where 0.5 was allowed and predicting no change gives 1.28. The values were 1.0 eV off, and the worst, one each of TiO₂ and ZnO, 2.5 eV. Three changes of channel on silica were 0.95 eV off, against 0.57. Six conduction edges by internal photoemission were from 0.4 eV too low to 1.4 eV too high. These figures are from before hydrogen was tethered to the anions in the melt. The channel's gap, which the barrier for electrons subtracts, is unchecked, as are the density, the permittivity and the bonds.", "properties": {}}, "caveats": ["The barriers rest on the dipoles of the film's faces, which the potential and the assumed amount of hydrogen set, and the standard errors leave that out. The potential feels no long-range field, and nothing keeps a film unpolarised. So a stack's barriers are for the film's middle, between faces whose own can differ by 2 eV. An insulator that is grown on a sheet may meet it quite differently, and its screening of the sheet's gap isn't included.", "A stack has a gap if r²SCAN gives it over 0.3 eV at its one k-point. The others are averaged in, and the mean is unsound if they are the majority.", "By our own rule, a cell is partly crystallised if its cations' strongest Bragg peak is over half a perfect crystal's. Glassy ones have 0.15 to 0.4 of it, and some lie between.", "The hybrid's gaps of these glasses can miss those of real films by about 2 eV either way. Silica's is 9.9 eV against a measured 8.9 (Afanas'ev and Stesmans, 2000).", "The quick quench leaves defects in some films, such as molecules of water, or silicon with under four anions."], "this_stack": {"electron_barrier_ev": 1.38, "hole_barrier_ev": 1.729, "r2scan_gap_at_one_k_point_ev": 2.082}, "mean_of_all_stacks": {"electron_barrier_ev": 1.366, "hole_barrier_ev": 1.744, "percent_with_a_gap": 100.0}, "partly_crystallised": false, "strongest_bragg_peak_of_the_cations": 0.398, "closest_pair_across_without_hydrogen": {"atoms": "Se–Al", "angstrom": 2.58}, "hydrogens_on_no_anion": 0, "oxygens_with_two_or_more_hydrogens": 0, "quench_ps": 14.1, "structure_from_learned_potential": {"lattice_angstrom": [[11.424, 0.0, 0.0], [-5.712, 9.894, 0.0], [0.0, 0.0, 24.236]], "sites_fractional": [["W", 0.228, 0.7089, 0.0756], ["Se", 0.8952, 0.3752, 0.0069], ["Se", 0.8951, 0.374, 0.1447], ["W", 0.3937, 0.0398, 0.076], ["Se", 0.0611, 0.7082, 0.0074], ["Se", 0.0618, 0.7079, 0.1451], ["W", 0.226, 0.2057, 0.0768], ["Se", 0.8945, 0.8741, 0.0071], ["Se", 0.8938, 0.8743, 0.1451], ["W", 0.3956, 0.5465, 0.0761], ["Se", 0.0623, 0.2079, 0.0075], ["Se", 0.0602, 0.208, 0.1447], ["W", 0.5617, 0.8748, 0.0759], ["Se", 0.2281, 0.5422, 0.0071], ["Se", 0.2271, 0.5436, 0.1438], ["W", 0.567, 0.3763, 0.076], ["Se", 0.2262, 0.04, 0.0081], ["Se", 0.2266, 0.039, 0.1449], ["W", 0.7285, 0.7081, 0.0762], ["Se", 0.3962, 0.3759, 0.0108], ["Se", 0.3994, 0.3791, 0.1428], ["W", 0.8945, 0.0408, 0.076], ["Se", 0.5626, 0.7086, 0.007], ["Se", 0.5621, 0.7096, 0.1452], ["W", 0.7295, 0.2079, 0.0756], ["Se", 0.3952, 0.8749, 0.0069], ["Se", 0.3945, 0.8741, 0.1445], ["W", 0.8957, 0.5414, 0.0764], ["Se", 0.5617, 0.2075, 0.0072], ["Se", 0.5628, 0.2067, 0.1436], ["W", 0.0598, 0.8733, 0.0764], ["Se", 0.7311, 0.5427, 0.0078], ["Se", 0.7302, 0.5425, 0.1451], ["W", 0.0614, 0.3752, 0.0758], ["Se", 0.7286, 0.0411, 0.007], ["Se", 0.7281, 0.0412, 0.1444], ["Hf", 0.0128, 0.1643, 0.4707], ["O", 0.347, 0.7007, 0.6326], ["Al", 0.1616, 0.8998, 0.5726], ["O", 0.83, 0.4891, 0.554], ["O", 0.2754, 0.8391, 0.5725], ["Hf", 0.9072, 0.8722, 0.6718], ["O", 0.4734, 0.6099, 0.2973], ["O", 0.4242, 0.4641, 0.6807], ["N", 0.2186, 0.3016, 0.4662], ["O", 0.6166, 0.8637, 0.3867], ["O", 0.2894, 0.5, 0.5521], ["Hf", 0.0009, 0.674, 0.4681], ["Hf", 0.0241, 0.2563, 0.6168], ["O", 0.1768, 0.7376, 0.7531], ["Hf", 0.514, 0.6656, 0.5332], ["Hf", 0.8959, 0.3648, 0.5173], ["Hf", 0.8229, 0.5863, 0.7252], ["Hf", 0.9536, 0.417, 0.3811], ["Hf", 0.3084, 0.1567, 0.8116], ["O", 0.0309, 0.4152, 0.5811], ["O", 0.8391, 0.1437, 0.6463], ["N", 0.9675, 0.7876, 0.7319], ["O", 0.8032, 0.9162, 0.7243], ["O", 0.35, 0.7245, 0.8398], ["Hf", 0.8433, 0.8192, 0.5176], ["Hf", 0.5211, 0.2067, 0.6959], ["O", 0.5592, 0.0001, 0.5445], ["N", 0.272, 0.6677, 0.2981], ["N", 0.8956, 0.5716, 0.8734], ["O", 0.2744, 0.0799, 0.5665], ["O", 0.1916, 0.2431, 0.5958], ["Hf", 0.5923, 0.2234, 0.417], ["O", 0.5208, 0.3703, 0.575], ["Al", 0.4098, 0.6109, 0.671], ["O", 0.3242, 0.4644, 0.8917], ["O", 0.6558, 0.4967, 0.2837], ["O", 0.7471, 0.3246, 0.3556], ["O", 0.0075, 0.3475, 0.4521], ["O", 0.6169, 0.9332, 0.6472], ["O", 0.1616, 0.8181, 0.431], ["N", 0.8959, 0.1748, 0.5376], ["Hf", 0.4654, 0.4427, 0.2684], ["Hf", 0.0935, 0.2142, 0.7443], ["N", 0.6353, 0.4114, 0.6886], ["N", 0.9598, 0.5954, 0.3511], ["Hf", 0.4411, 0.9143, 0.626], ["O", 0.1067, 0.3708, 0.6889], ["O", 0.8176, 0.6676, 0.46], ["O", 0.5952, 0.4923, 0.8972], ["Hf", 0.9255, 0.4428, 0.8267], ["O", 0.9252, 0.1002, 0.3965], ["Al", 0.3148, 0.9642, 0.4035], ["Hf", 0.7374, 0.0033, 0.5747], ["N", 0.2008, 0.9278, 0.3336], ["O", 0.3652, 0.9263, 0.697], ["Al", 0.9793, 0.1572, 0.3252], ["Hf", 0.3069, 0.5382, 0.8229], ["Hf", 0.672, 0.7733, 0.7803], ["O", 0.1258, 0.0587, 0.7738], ["O", 0.5087, 0.1235, 0.619], ["O", 0.3134, 0.9803, 0.7968], ["Hf", 0.171, 0.9115, 0.7286], ["N", 0.6112, 0.4213, 0.4121], ["O", 0.8087, 0.0789, 0.3078], ["Al", 0.4258, 0.3956, 0.9054], ["O", 0.6626, 0.2744, 0.5006], ["O", 0.3852, 0.8608, 0.38], ["O", 0.0487, 0.3377, 0.3301], ["Hf", 0.659, 0.475, 0.4982], ["O", 0.1549, 0.5628, 0.3956], ["Hf", 0.3789, 0.84, 0.7765], ["Hf", 0.476, 0.1406, 0.5374], ["O", 0.1108, 0.9266, 0.6411], ["O", 0.4028, 0.2243, 0.248], ["Hf", 0.2401, 0.5174, 0.4633], ["O", 0.4288, 0.2535, 0.4823], ["Hf", 0.475, 0.7864, 0.3221], ["O", 0.2842, 0.3324, 0.7835], ["N", 0.3418, 0.214, 0.8908], ["O", 0.0983, 0.1187, 0.3004], ["Al", 0.9345, 0.629, 0.5969], ["Hf", 0.3361, 0.3379, 0.5361], ["N", 0.3557, 0.3398, 0.3337], ["Hf", 0.2519, 0.4897, 0.323], ["Al", 0.2043, 0.114, 0.6342], ["O", 0.5652, 0.9226, 0.2669], ["O", 0.7067, 0.5171, 0.793], ["O", 0.4327, 0.0267, 0.4636], ["O", 0.0974, 0.5786, 0.5035], ["O", 0.3115, 0.1346, 0.69], ["O", 0.5828, 0.8926, 0.7691], ["Al", 0.7439, 0.5921, 0.8612], ["Hf", 0.275, 0.1348, 0.3117], ["O", 0.9928, 0.9873, 0.4877], ["O", 0.2643, 0.4143, 0.2447], ["N", 0.0048, 0.768, 0.5434], ["O", 0.8279, 0.6593, 0.6416], ["O", 0.5013, 0.5941, 0.7982], ["N", 0.4856, 0.5062, 0.4873], ["O", 0.6671, 0.6516, 0.7158], ["Hf", 0.5146, 0.4504, 0.7521], ["Hf", 0.1139, 0.5591, 0.7132], ["Hf", 0.1687, 0.7244, 0.3479], ["Hf", 0.407, 0.3771, 0.4169], ["N", 0.0632, 0.618, 0.6408], ["Al", 0.7502, 0.0309, 0.3753], ["Hf", 0.7511, 0.5025, 0.3506], ["O", 0.3288, 0.6296, 0.7325], ["O", 0.9198, 0.4826, 0.745], ["O", 0.6368, 0.1498, 0.7314], ["O", 0.6916, 0.6309, 0.5525], ["Hf", 0.7402, 0.0595, 0.7185], ["N", 0.7736, 0.7671, 0.8465], ["O", 0.4824, 0.2657, 0.774], ["O", 0.871, 0.4651, 0.4489], ["N", 0.6746, 0.8582, 0.5084], ["O", 0.1072, 0.4682, 0.804], ["O", 0.3524, 0.5245, 0.397], ["O", 0.8143, 0.2629, 0.8564], ["O", 0.8482, 0.9071, 0.5949], ["O", 0.9112, 0.1672, 0.7655], ["N", 0.3879, 0.7139, 0.4875], ["Hf", 0.1925, 0.6215, 0.579], ["O", 0.6786, 0.1041, 0.4182], ["O", 0.408, 0.1407, 0.377], ["Hf", 0.5279, 0.8984, 0.4612], ["O", 0.0518, 0.103, 0.6733], ["O", 0.5353, 0.6585, 0.6176], ["Hf", 0.6129, 0.5324, 0.6301], ["H", 0.4445, 0.1941, 0.2208], ["H", 0.1017, 0.9008, 0.341], ["H", 0.6623, 0.9904, 0.2717], ["H", 0.1924, 0.3249, 0.2353], ["H", 0.8222, 0.1921, 0.838], ["H", 0.3791, 0.1655, 0.9138], ["H", 0.9616, 0.6312, 0.903], ["H", 0.8694, 0.8422, 0.8541]]}, "structure_after_r2scan": {"lattice_angstrom": [[11.424, 0.0, 0.0], [-5.712, 9.894, 0.0], [0.0, 0.0, 24.236]], "sites_fractional": [["W", 0.2566, 0.7318, 0.0765], ["Se", 0.9251, 0.3983, 0.0079], ["Se", 0.9245, 0.3976, 0.1458], ["W", 0.4229, 0.0647, 0.0769], ["Se", 0.0895, 0.7308, 0.0076], ["Se", 0.0907, 0.7309, 0.1462], ["W", 0.2542, 0.228, 0.0781], ["Se", 0.9224, 0.8967, 0.0078], ["Se", 0.9223, 0.8973, 0.1458], ["W", 0.4239, 0.5699, 0.0772], ["Se", 0.0912, 0.2313, 0.0079], ["Se", 0.0874, 0.2296, 0.1457], ["W", 0.5908, 0.8985, 0.0767], ["Se", 0.257, 0.5662, 0.0074], ["Se", 0.2568, 0.5678, 0.146], ["W", 0.5958, 0.3995, 0.0771], ["Se", 0.2548, 0.063, 0.0086], ["Se", 0.2536, 0.0604, 0.146], ["W", 0.7557, 0.73, 0.0769], ["Se", 0.4239, 0.3984, 0.012], ["Se", 0.4278, 0.4023, 0.1446], ["W", 0.9228, 0.0643, 0.0766], ["Se", 0.5905, 0.732, 0.0073], ["Se", 0.5909, 0.7333, 0.1465], ["W", 0.758, 0.2305, 0.0766], ["Se", 0.4239, 0.899, 0.0076], ["Se", 0.4234, 0.8979, 0.1456], ["W", 0.9244, 0.5649, 0.0772], ["Se", 0.5912, 0.2315, 0.0077], ["Se", 0.5924, 0.2306, 0.1454], ["W", 0.0888, 0.896, 0.077], ["Se", 0.7594, 0.5654, 0.0079], ["Se", 0.7593, 0.5659, 0.1466], ["W", 0.0923, 0.3991, 0.077], ["Se", 0.7571, 0.0645, 0.0073], ["Se", 0.757, 0.0642, 0.1458], ["Hf", 0.0012, 0.1562, 0.4703], ["O", 0.3342, 0.6902, 0.6333], ["Al", 0.1497, 0.8916, 0.5723], ["O", 0.8174, 0.4778, 0.5552], ["O", 0.2661, 0.8333, 0.572], ["Hf", 0.8956, 0.8615, 0.6705], ["O", 0.4664, 0.6062, 0.2993], ["O", 0.4151, 0.4559, 0.6805], ["N", 0.2056, 0.2962, 0.4669], ["O", 0.6098, 0.8566, 0.3856], ["O", 0.2815, 0.4953, 0.5516], ["Hf", 0.9933, 0.6675, 0.4658], ["Hf", 0.0135, 0.2495, 0.6169], ["O", 0.1699, 0.7318, 0.7529], ["Hf", 0.5026, 0.6549, 0.5331], ["Hf", 0.8864, 0.3567, 0.5178], ["Hf", 0.8133, 0.5774, 0.7259], ["Hf", 0.9442, 0.4097, 0.381], ["Hf", 0.3004, 0.1493, 0.8127], ["O", 0.0235, 0.4092, 0.5803], ["O", 0.8281, 0.1355, 0.6457], ["N", 0.9583, 0.7798, 0.7308], ["O", 0.7928, 0.9078, 0.7228], ["O", 0.3408, 0.7178, 0.8402], ["Hf", 0.8327, 0.8116, 0.5162], ["Hf", 0.5103, 0.1968, 0.6955], ["O", 0.5488, 0.9905, 0.5441], ["N", 0.2644, 0.6614, 0.2978], ["N", 0.8999, 0.5745, 0.8685], ["O", 0.2619, 0.0723, 0.5672], ["O", 0.1804, 0.236, 0.5961], ["Hf", 0.5862, 0.2165, 0.4156], ["O", 0.5112, 0.3608, 0.574], ["Al", 0.4012, 0.603, 0.6711], ["O", 0.3245, 0.4634, 0.8931], ["O", 0.6559, 0.5059, 0.2906], ["O", 0.7416, 0.328, 0.3557], ["O", 0.9928, 0.337, 0.4514], ["O", 0.6056, 0.9245, 0.6467], ["O", 0.158, 0.8134, 0.432], ["N", 0.8855, 0.1671, 0.5376], ["Hf", 0.4648, 0.4415, 0.2715], ["Hf", 0.0849, 0.2074, 0.7443], ["N", 0.6253, 0.4022, 0.6884], ["N", 0.9564, 0.5951, 0.3569], ["Hf", 0.4298, 0.9058, 0.6261], ["O", 0.0981, 0.3652, 0.6886], ["O", 0.8076, 0.6598, 0.4567], ["O", 0.6014, 0.4943, 0.9009], ["Hf", 0.9227, 0.4364, 0.8254], ["O", 0.9187, 0.0919, 0.3951], ["Al", 0.3087, 0.9587, 0.403], ["Hf", 0.7258, 0.9943, 0.5743], ["N", 0.1945, 0.9238, 0.3342], ["O", 0.3581, 0.9212, 0.6974], ["Al", 0.9736, 0.1509, 0.3238], ["Hf", 0.3021, 0.5322, 0.8237], ["Hf", 0.6633, 0.7653, 0.7791], ["O", 0.1179, 0.0538, 0.7745], ["O", 0.4964, 0.1137, 0.6182], ["O", 0.3046, 0.9737, 0.7978], ["Hf", 0.161, 0.9037, 0.7291], ["N", 0.5981, 0.4087, 0.415], ["O", 0.8026, 0.0713, 0.3062], ["Al", 0.431, 0.3996, 0.9057], ["O", 0.6475, 0.2649, 0.4999], ["O", 0.3783, 0.854, 0.3795], ["O", 0.0399, 0.3305, 0.3296], ["Hf", 0.6531, 0.4678, 0.4989], ["O", 0.1471, 0.5528, 0.3937], ["Hf", 0.3714, 0.8337, 0.7772], ["Hf", 0.4631, 0.1299, 0.5365], ["O", 0.0978, 0.9182, 0.6406], ["O", 0.4081, 0.2285, 0.2489], ["Hf", 0.2297, 0.5092, 0.4625], ["O", 0.4032, 0.2336, 0.4821], ["Hf", 0.4688, 0.7821, 0.3212], ["O", 0.2764, 0.3269, 0.7839], ["N", 0.3496, 0.2188, 0.8909], ["O", 0.0955, 0.1152, 0.2994], ["Al", 0.9236, 0.6201, 0.5965], ["Hf", 0.3242, 0.3248, 0.5362], ["N", 0.3482, 0.3323, 0.3344], ["Hf", 0.2438, 0.4834, 0.3232], ["Al", 0.1917, 0.1058, 0.6345], ["O", 0.5582, 0.9189, 0.2658], ["O", 0.6946, 0.5096, 0.793], ["O", 0.4269, 0.0199, 0.4623], ["O", 0.0868, 0.5703, 0.5018], ["O", 0.3001, 0.1253, 0.6895], ["O", 0.5753, 0.8861, 0.7692], ["Al", 0.7433, 0.5896, 0.8603], ["Hf", 0.2719, 0.1302, 0.3105], ["O", 0.9839, 0.9797, 0.4869], ["O", 0.2636, 0.4104, 0.2449], ["N", 0.9933, 0.7579, 0.5423], ["O", 0.8174, 0.65, 0.6417], ["O", 0.4941, 0.5862, 0.7985], ["N", 0.4765, 0.4953, 0.4885], ["O", 0.6573, 0.6423, 0.7149], ["Hf", 0.5035, 0.441, 0.7521], ["Hf", 0.1078, 0.5552, 0.7112], ["Hf", 0.1635, 0.7204, 0.3482], ["Hf", 0.395, 0.3672, 0.418], ["N", 0.0547, 0.6111, 0.6396], ["Al", 0.7441, 0.0234, 0.3738], ["Hf", 0.7474, 0.5086, 0.3581], ["O", 0.3231, 0.6239, 0.733], ["O", 0.9158, 0.4784, 0.7442], ["O", 0.627, 0.141, 0.7305], ["O", 0.6842, 0.6251, 0.5521], ["Hf", 0.7309, 0.051, 0.718], ["N", 0.7694, 0.7622, 0.8439], ["O", 0.4704, 0.255, 0.7728], ["O", 0.8587, 0.4568, 0.4497], ["N", 0.6642, 0.8495, 0.5072], ["O", 0.1016, 0.459, 0.8055], ["O", 0.344, 0.5157, 0.3974], ["O", 0.7988, 0.2591, 0.8557], ["O", 0.839, 0.9, 0.5933], ["O", 0.9023, 0.1613, 0.7648], ["N", 0.3786, 0.7061, 0.4868], ["Hf", 0.1846, 0.6154, 0.5771], ["O", 0.6749, 0.0991, 0.4164], ["O", 0.4046, 0.1327, 0.3749], ["Hf", 0.5195, 0.89, 0.4607], ["O", 0.0412, 0.0959, 0.6734], ["O", 0.5259, 0.6502, 0.6176], ["Hf", 0.6034, 0.5231, 0.6298], ["H", 0.4594, 0.2024, 0.2251], ["H", 0.094, 0.8935, 0.3394], ["H", 0.6555, 0.9865, 0.2706], ["H", 0.1946, 0.3179, 0.2376], ["H", 0.8001, 0.1831, 0.8389], ["H", 0.4066, 0.1814, 0.9077], ["H", 0.9802, 0.6568, 0.8857], ["H", 0.8537, 0.8443, 0.8587]]}, "definitions": "The barrier for holes is the channel's valence edge less the insulator's, and that for electrons is the insulator's conduction edge less the channel's. By our own rule, the glass's valence edge passes over one filled level for every 20 anions, which in oxides usually puts it 0.2 to 0.7 eV under the highest, and with nitrogen can put it further. Its conduction edge passes over up to as many empty levels that are spread over fewer than ten atoms.", "run_times": ["r²SCAN and HSE06 on the channel in our DFT code, 2 runs (3 to 12 atoms): 24 to 45 s each on 16 vCPUs (AMD EPYC, Intel Xeon).", "melt, quench and vibrations of the glass with PET-MAD, 6 runs (109 atoms): 2,021 to 3,197 s each on 4 vCPUs (AMD EPYC).", "r²SCAN relaxation of the glass in our DFT code, 6 runs (109 atoms): 165 to 440 s each on 16 vCPUs (AMD EPYC).", "levels of the glass in our DFT code, once with HSE06 and twice with dielectric-dependent PBE0, 6 runs (109 atoms): 573 to 859 s each on 16 vCPUs (AMD EPYC, Intel Xeon).", "melt and quench of the film with PET-MAD, 16 runs (137 atoms): 1,731 to 6,063 s each on 4 vCPUs (AMD EPYC).", "relaxation of the sheet on the film with PET-MAD and D3, 16 runs (173 atoms): 442 to 648 s each on 4 vCPUs (AMD EPYC).", "r²SCAN+rVV10 relaxation of the stack in our DFT code, 16 runs (173 atoms): 139 to 261 s each on 16 vCPUs (AMD EPYC, Intel Xeon)."]}